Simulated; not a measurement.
{"formula": "Ca3GaAs3", "space_group": "Pnma", "property": "dielectric response", "method": {"name": "r²SCAN perturbation theory, at 0 K", "program": "dft", "known_error": "In our tests against measurements, in r²SCAN, electronic permittivities of main-group and closed-shell compounds were typically 4% too high (65 crystals), and static ones under 20 were 4% off (85, mostly measured at room temperature)."}, "notes": ["In our tests on crystals that have gaps under 1.5 eV and no Pb or Bi, the electronic permittivity was up to 40% off.", "The indices and the reflectance, at normal incidence, hold well below the gap and above the vibrations, and the polarisability is by Clausius and Mossotti's relation. A single permittivity is a mean over directions, and the single index and the reflectance follow from the mean electronic permittivity. The principal indices are listed lowest first, and the birefringence is their spread.", "Tensors have x along a and y in the plane of a and b, and a Born tensor is that of the atom at its site's listed position, with a row for each direction of the field. An element's sites are numbered in the structure's order.", "The listed frequencies are harmonic, at Γ and transverse, with each degenerate set given once. Stability away from Γ wasn't calculated."], "caution": "Some of these results are doubtful; see the notes after them.", "values": {"static_permittivity": 18.3, "electronic_permittivity": 9.44, "ionic_permittivity": 8.82, "refractive_index": 3.07, "principal_refractive_indices": [2.981, 3.066, 3.168], "birefringence": 0.187, "reflectance_below_the_gap": 0.259, "electronic_polarisability_Å3_per_formula_unit": 30.3, "static_permittivity_tensor": [[17.0, 0, 0], [0, 18.3, 0], [0, 0, 19.5]], "electronic_permittivity_tensor": [[8.89, 0, 0], [0, 10.0, 0], [0, 0, 9.4]], "born_charges_e": [{"site": "Ca1", "mean": 2.52, "tensor": [[2.83, 0, -0.33], [0, 2.21, 0], [-0.62, 0, 2.53]]}, {"site": "Ca2", "mean": 2.04, "tensor": [[2.14, 0, -0.33], [0, 2.34, 0], [-0.05, 0, 1.65]]}, {"site": "Ca3", "mean": 2.41, "tensor": [[2.02, 0, -0.36], [0, 2.37, 0], [0.14, 0, 2.85]]}, {"site": "Ga", "mean": 2.13, "tensor": [[1.75, 0, 0.03], [0, 2.77, 0], [-0.37, 0, 1.87]]}, {"site": "As1", "mean": -3.12, "tensor": [[-2.75, 0, -0.26], [0, -4.07, 0], [-0.13, 0, -2.54]]}, {"site": "As2", "mean": -3.01, "tensor": [[-2.86, 0, -0.1], [0, -2.39, 0], [0.28, 0, -3.76]]}, {"site": "As3", "mean": -2.98, "tensor": [[-3.13, 0, 0.04], [0, -3.22, 0], [0.47, 0, -2.6]]}], "infrared_active_frequencies_cm-1": [63, 68, 72, 89, 98, 102, 112, 116, 129, 131, 135, 138, 145, 151, 151, 162, 168, 168, 176, 179, 182, 187, 197, 201, 212, 212, 213, 229, 236, 241, 258, 263], "permittivity_that_each_adds": [0.29, 0.23, 0.02, 0.26, 0.19, 0.27, 0.0, 0.07, 0.23, 0.28, 0.4, 0.03, 0.02, 0.0, 0.08, 1.3, 0.04, 0.01, 0.19, 0.64, 2.07, 0.58, 0.0, 0.97, 0.0, 0.11, 0.4, 0.01, 0.02, 0.09, 0.0, 0.02], "other_optical_frequencies_cm-1": [51, 54, 59, 63, 77, 78, 82, 84, 84, 94, 99, 100, 101, 109, 113, 116, 122, 123, 133, 136, 144, 144, 146, 148, 157, 158, 163, 173, 174, 176, 178, 178, 180, 182, 182, 184, 185, 189, 201, 207, 213, 214, 215, 221, 225, 234, 246, 258, 264], "highest_polar_longitudinal_frequency_cm-1": 267}, "structure": {"cell": {"a": 12.216, "b": 4.192, "c": 13.42}, "sites": [["Ca", "4c", 0.0647, 0.25, 0.1084], ["Ca", "4c", 0.2733, 0.25, 0.2847], ["Ca", "4c", 0.3526, 0.25, 0.9991], ["Ga", "4c", 0.0625, 0.25, 0.7025], ["As", "4c", 0.0421, 0.25, 0.3506], ["As", "4c", 0.1057, 0.25, 0.8864], ["As", "4c", 0.2483, 0.25, 0.6225]], "relaxed_in": "r²SCAN", "starting_structure": "a calculated one from the Materials Project"}, "ground_state": {"method": "r²SCAN", "program": "dft", "energy_above_hull_meV_per_atom": 0, "magnetic_order": "none"}, "notes_on_the_results": {"notes": ["The k-mesh may be coarse for the vibrations. It wasn't refined further, since a small error in their forces would change the static permittivity by under 4%.", "The least direct gap is only 0.74 eV in r²SCAN, whose gaps are usually too narrow, so the electronic permittivity and the figures that grow with it may be too large. In our tests r²SCAN's ε∞ was 7% above measurement in GaAs, but 29% in Cu₂O, whose band edge has d states.", "Of the 8.82 that the ions add to the mean permittivity, 2.07 comes from the vibration at 182 cm⁻¹ (kinetic energy 41% As, 35% Ga and 24% Ca), 1.30 from that at 162 cm⁻¹ (46% Ca and 45% As) and 0.97 from that at 201 cm⁻¹ (46% Ca and 46% As). The lowest vibration that adds 0.1 or more is at 63 cm⁻¹ (58% As and 42% Ca), and adds 0.29. The polar vibrations' mean frequency, weighted by what each adds and taken over inverse squares, is 138 cm⁻¹.", "The lowest optical vibration's kinetic energy is 57% As, 24% Ca and 18% Ga, and the highest one's 53% Ca, 31% As and 16% Ga.", "The structure's symmetry forbids piezoelectricity.", "The remaining notes are on the crystal's structure and ground state.", "At its size, the gap in r²SCAN is typically 20 to 40% too narrow, by our tests, and can be under half the real one."]}, "run_times": {"this_property": ["r²SCAN DFPT Γ-point phonons, permittivity and Born charges with their ground state (28 atoms, 81 k-points, 216-point k-mesh for the density and further k-points of its own for the field's response): 5.4 min on 16 vCPUs (AMD EPYC)."]}}